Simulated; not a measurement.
{"formula": "Mg5MnRh6", "space_group": "Cmmm", "property": "vacancy", "of": {"defect": "Mg vacancy", "site": ["Mg", "2a", 0, 0, 0], "ends_as": "Rh on Mg's site beside a vacancy of Rh", "charge": 0}, "method": {"name": "r²SCAN supercell, relaxed in a fixed cell", "program": "dft", "known_error": "In 25 pure metals the vacancy's energy was 0.3 eV from the measured one on average and up to 1.1 eV off; no alloy or metallic compound was checked, and of magnetic compounds only two oxides, whose O vacancies were 0.3 and 0.9 eV too high."}, "notes": ["It is in an antiferromagnetic supercell of 96 atoms that repeats every 11.1 Å.", "In the compound the chemical potential of Mg is at most its element's, and wherever it is lower, the vacancy costs less by as much.", "An element's sites are numbered in the order in which the structure lists them.", "The remaining notes are on the crystal's structure and ground state.", "r²SCAN can give a metal moments that are too large, or that the real one lacks, and can choose the wrong order."], "structure": {"cell": {"a": 4.345, "b": 13.039, "c": 6.154}, "sites": [["Mg", "2a", 0, 0, 0], ["Mg", "4i", 0, 0.3333, 0], ["Mg", "4j", 0, 0.3318, 0.5], ["Mn", "2d", 0, 0, 0.5], ["Rh", "4l", 0, 0.5, 0.2584], ["Rh", "8n", 0, 0.1634, 0.2528]], "relaxed_in": "r²SCAN", "starting_structure": "a calculated one from the Alexandria database"}, "values": {"formation_energy_with_its_atom_put_in_its_element_eV": 2.64, "the_same_with_no_atom_moved_eV": 3.59, "element_as": "hcp Mg (space group P6_3/mmc)", "change_of_net_moment_muB": 1.2}, "ground_state": {"method": "r²SCAN", "program": "dft", "energy_above_hull_meV_per_atom": 0, "magnetic_order": "antiferromagnetic"}, "notes_on_the_results": {"notes": ["Of the sites that DFT relaxed, the cheapest is Mg1.", "Relaxing moves the nearest atoms: 8 Rh by between 2.44 Å inwards and 0.01 Å outwards; 4 Mg by 0.02 Å inwards on average; 2 Mn by between 0.09 Å inwards and 0.04 Å outwards. One Rh atom moves into the empty site and leaves its own, so the defect is an antisite beside a vacancy of Rh. The distances that shorten by 0.4 Å or more, to under 3.6 Å, are 3 Rh–Rh from 3.07 to 2.61 Å, 1 Rh–Rh from 4.26 to 2.64 Å, 1 Rh–Rh from 5.28 to 2.68 Å, 2 Rh–Rh from 4.38 to 2.72 Å, 2 Mg–Rh from 5.07 to 3.19 Å and 1 Mn–Rh from 5.10 to 3.26 Å.", "A learned potential (PET-OMat) gave DFT its first guesses. It also pushed the atoms around this vacancy to look for other minima, and the lowest that it reached in that way led DFT to the form that counts. Such a search can miss a still lower one. Also relaxed: Mg3 from a pushed guess, 0.10 eV higher (its largest move is Rh's 2.50 Å and its shortest new contact is Rh–Rh at 2.60 Å); Mg1 from its first guess, 0.68 eV higher (its largest move is Rh's 0.17 Å); Mg3 from its first guess, 0.73 eV higher (its largest move is Rh's 0.16 Å); Mg2, 0.93 eV higher. Part of that comparison is only on the relaxation's coarser k-points."]}, "run_times": {"this_property": ["The learned potential PET-OMat, relaxations of a supercell with a vacancy (95 atoms, 3 defect positions): 38 s on 16 vCPUs (Intel Xeon).", "r²SCAN relaxation in a fixed cell, 6 runs (16 k-points, spin-polarised): from 2.6 min (95 atoms, 4 steps) to 4.7 min (95 atoms, 5 steps) on 16 vCPUs (AMD EPYC), summing to 21 min.", "r²SCAN single point, 5 runs (spin-polarised): from 19 s (24 atoms, 4×4×4 k-mesh) to 4.5 min (24 atoms, 480 k-points) on 16 vCPUs, summing to 14 min.", "r²SCAN single point, 2 runs (95 atoms, 120 k-points, spin-polarised): 24 to 25 min each on 32 vCPUs (Intel Xeon).", "Together these used 36 vCPU-hours.", "Its runs, timed or not, include those on the perfect crystal, but not any shared ones behind its element's energy."]}}